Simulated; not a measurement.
{"formula": "YSc3O", "space_group": "P2_1/c", "property": "surface energy and work function", "of": {"face": "(0 0 1)", "termination": "0.5 Y (out of YSc), with Y0.5Sc (out of YSc) at 1.02 Å, Sc2O at 2.06 Å, Sc2O at 3.07 Å, YSc at 4.12 Å, YSc at 5.15 Å and Sc2O at 6.20 Å beneath it as cut"}, "method": {"name": "r²SCAN on a slab", "program": "dft", "known_error": "In our r²SCAN tests on four faces of Fe and Ni, work functions were 0.25 to 1.0 eV too low, and Fe's mean surface energy matched measurement; other magnets' are untested."}, "notes": ["The slab was started in the crystal's magnetic order, and no other was tried at the face.", "The surface stress is rough: in our test on one face of a metal, it went from 0.8 to 1.9 N/m with the mesh and the thickness.", "The cut isn't flat, but goes round some atoms.", "The cut breaks 20.0 Sc–Sc (3.19 to 3.30 Å), 18.0 Y–Sc (3.32 to 3.57 Å), 4.0 Sc–O (2.37 Å) and 2.0 Y–Y (3.41 Å) bonds per nm², for the two new faces together.", "The slab is bare and stoichiometric. A learned potential (PET-OMat) chose its cut and starting positions, from which r²SCAN relaxed it. A reconstruction may have been missed, and no other thickness was tried."], "caution": "Some of these results are doubtful; see the notes after them.", "structure": {"cell": {"a": 8.691, "b": 5.747, "c": 8.462, "beta": 101.63}, "sites": [["Y", "4e", 0.0639, 0.1052, 0.1906], ["Sc", "4e", 0.2096, 0.5913, 0.0672], ["Sc", "4e", 0.3348, 0.0726, 0.9446], ["Sc", "4e", 0.4458, 0.5846, 0.8158], ["O", "4e", 0.4395, 0.7435, 0.0596]], "relaxed_in": "r²SCAN", "starting_structure": "a calculated one from the Alexandria database", "slab": {"atoms": 80, "thickness_A": 16.6, "surface_cell": {"a": 5.75, "b": 17.38, "gamma": 90.0}}}, "values": {"surface_energy_J_per_m2": 1.39, "work_function_eV": 3.12, "tensile_surface_stress_averaged_over_directions_N_per_m": 0.9, "outer_atoms_move_out_from_slab_middle_A": {"Y": -0.11}}, "ground_state": {"method": "r²SCAN", "program": "dft", "energy_above_hull_meV_per_atom": 79, "magnetic_order": "antiferromagnetic"}, "notes_on_the_results": {"notes": ["The final run, on a finer mesh than the relaxation's, leaves forces of up to 0.15 eV/Å, so the moves are rough.", "Another cut of this face gives 1.2 J/m².", "The remaining notes are on the crystal's structure and ground state.", "DFT often gives a metal weak moments that the real one lacks, so this one's may not be real."]}, "run_times": {"this_property": ["The learned potential PET-OMat, first guess at the structure, which DFT may not use (40 atoms): 10 s on 4 vCPUs (AMD EPYC).", "The learned potential PET-OMat, screening and relaxations of candidate slabs, 5 runs: from 42 s (at most 96 atoms, 1 face) to 2.4 min (at most 140 atoms, 6 faces) on 16 vCPUs, summing to 7.6 min.", "r²SCAN relaxation in a fixed cell, 5 runs (spin-polarised, cell with vacuum): from 4.3 min (40 atoms, 35 k-points, 5 steps) to 15 min (80 atoms, 21 k-points, 7 steps) on 16 vCPUs (AMD EPYC), summing to 52 min.", "r²SCAN single point, 6 runs (spin-polarised): from 4.2 min (40 atoms, 280 k-points) to 21 min (80 atoms, 40 k-points, cell with vacuum) on 16 vCPUs, summing to 54 min.", "r²SCAN single point (40 atoms, 300 k-points, spin-polarised): 11 s on one H100 GPU.", "r²SCAN single point (80 atoms, 40 k-points, spin-polarised, cell with vacuum): 10 min on 32 vCPUs (AMD EPYC).", "Together these used 36 vCPU-hours and 11 s of an H100.", "These runs were for 5 cuts of its faces together."]}}